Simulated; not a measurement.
{"formula": "Sr3In8Al3", "space_group": "Immm", "property": "electric field gradients and quadrupole couplings", "method": {"name": "r²SCAN", "program": "dft", "known_error": "In our tests on 74 crystals, 83 quadrupole couplings of various elements lay typically 10% from the measured ones, and within 25% four times in five, though small ones can be far off."}, "notes": ["The gradients are for atoms at rest. Vzz is the tensor's principal value of largest size. A coupling is the size of eQVzz/h, for the isotope's tabulated quadrupole moment Q (Stone, IAEA, INDC(NDS)-0833, 2021). A site's number counts its element's sites in the structure's order.", "Spin–orbit coupling is left out, which can move the gradients at and beside In. In our tests it moved some heavy elements' by next to nothing, and Bi's in Bi₂Se₃ by over half."], "caution": "Some of these results are doubtful; see the notes after them.", "values": {"sites": {"Sr1": {"Vzz_1e21_V_per_m2": 1.29, "asymmetry": 0.69, "isotope": "87Sr", "quadrupole_coupling_size_MHz": 9.49, "highest_NQR_line_MHz": 1.52}, "Sr2": {"Vzz_1e21_V_per_m2": 1.43, "asymmetry": 0.07, "isotope": "87Sr", "quadrupole_coupling_size_MHz": 10.5, "highest_NQR_line_MHz": 1.75}, "In1": {"Vzz_1e21_V_per_m2": -6.2, "asymmetry": 0.64, "isotope": "115In", "quadrupole_coupling_size_MHz": 116, "highest_NQR_line_MHz": 18.6}, "In2": {"Vzz_1e21_V_per_m2": 1.83, "asymmetry": 0.55, "isotope": "115In", "quadrupole_coupling_size_MHz": 34.2, "highest_NQR_line_MHz": 5.55}, "Al1": {"Vzz_1e21_V_per_m2": -1.12, "asymmetry": 0.11, "Vzz_axis": "along c", "isotope": "27Al", "quadrupole_coupling_size_MHz": 3.98, "highest_NQR_line_MHz": 1.19}, "Al2": {"Vzz_1e21_V_per_m2": 1.15, "asymmetry": 0.37, "Vzz_axis": "along a", "isotope": "27Al", "quadrupole_coupling_size_MHz": 4.06, "highest_NQR_line_MHz": 1.19}}}, "structure": {"cell": {"a": 4.881, "b": 10.947, "c": 13.775}, "sites": [["Sr", "2a", 0, 0, 0], ["Sr", "4i", 0, 0, 0.3072], ["In", "8l", 0, 0.2867, 0.1362], ["In", "8l", 0, 0.3664, 0.3472], ["Al", "2d", 0.5, 0, 0.5], ["Al", "4h", 0, 0.1865, 0.5]], "relaxed_in": "r²SCAN", "starting_structure": "a calculated one from the Alexandria database"}, "ground_state": {"method": "r²SCAN", "program": "dft", "energy_above_hull_meV_per_atom": 82, "magnetic_order": "none"}, "notes_on_the_results": {"notes": ["At Al1, a coarser mesh of k-points changes the gradient by 7%.", "By Löwdin's projections, Al1's p orbital along the axis of Vzz holds 0.71 electrons, and the two across it 0.63 each on average; Al2's p orbital along the axis of Vzz holds 0.60 electrons, and the two across it 0.68 each on average. These counts move charge from anions to cations, so they compare only between sites with like neighbours, and to about 0.03 electron. In our tests an imbalance of under 0.2 electron followed the gradient poorly.", "At Sr1, Sr2, In1 and In2, a coarser mesh of k-points may change the gradient by up to a quarter, or by 0.04 × 10²¹ V/m² where it is small."]}, "run_times": {"this_property": ["r²SCAN single point with electric field gradients, 2 runs (14 atoms): 9 s (288 k-points) and 22 s (640 k-points) on 16 vCPUs (AMD EPYC).", "r²SCAN single point (14 atoms, 288 k-points): 15 s on 16 vCPUs (AMD EPYC).", "Together these used 12 vCPU-minutes."]}}